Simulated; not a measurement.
{"formula": "K2AuAlCl6", "space_group": "C2", "property": "Bader charges", "method": {"name": "r²SCAN+rVV10, with Bader's analysis of the density", "program": "our DFT code", "known_error": "In our tests on over 100 crystals, our DFT code's and VASP's mean charges of an element differed by 0.01 e in the median, and by about 0.3 e at most, in perchlorates, where our DFT code's match a calculation with all the electrons."}, "notes": ["Sites are numbered by element in the order of the structure's list, and are given only where an element's atoms differ by 0.05 e or more.", "A Bader charge is not an oxidation state: in a salt it's usually smaller, and in an alloy it also counts how the atoms share the space.", "Our own script averages the atoms' charges, and gives any maximum of the density on a bond between two like atoms of a non-metal or metalloid to those atoms.", "The values leave out spin–orbit coupling.", "The remaining notes are on the crystal's structure and ground state.", "In our tests on compounds of Rh, Ir, Pd, Pt or Au with oxygen or a halogen, the gap in r²SCAN+rVV10 was typically 30 to 50% narrower than HSE06's, which may itself be too wide.", "With spin–orbit coupling a gap in r²SCAN+rVV10 is usually too narrow, so it needn't be nearer the real one than the gap without."], "values": {"mean_charges_e": {"K": 0.87, "Au": 0.26, "Al": 2.46, "Cl": -0.74}, "charges_of_unlike_sites_e": {"Cl1": -0.84, "Cl2": -0.83, "Cl3": -0.56}, "mean_basin_volumes_Å3": {"K": 21.4, "Au": 35.8, "Al": 4.5, "Cl": 34.7}}, "structure": {"cell": {"a": 11.263, "b": 5.786, "c": 9.309, "beta": 97.88}, "sites": [["K", "4c", 0.2387, 0, 0.2172], ["Au", "2a", 0, 0.4932, 0], ["Al", "2b", 0, 0.0496, 0.5], ["Cl", "4c", 0.0213, 0.8403, 0.6924], ["Cl", "4c", 0.1531, 0.2668, 0.4889], ["Cl", "4c", 0.1953, 0.4959, 0.1013]], "relaxed_in": "r²SCAN+rVV10", "starting_structure": "a calculated one from the Alexandria database"}, "ground_state": {"method": "r²SCAN+rVV10", "program": "our DFT code", "energy_above_hull_meV_per_atom": 43, "magnetic_order": "none"}, "notes_on_the_results": {"notes": ["The basins leave out 3% of the cell, where the density is under 0.001 electrons per bohr³.", "The remaining notes are on the crystal's structure and ground state.", "The crystal's relaxation began in space group P1 with 10 atoms in the primitive cell, and ended within 0.03 Å of the higher symmetry of space group C2."]}, "run_times": {"this_property": ["Our DFT code, r²SCAN+rVV10 single point with Bader charges (10 atoms, 144 k-points): 13 s on 16 vCPUs (AMD EPYC)."]}}